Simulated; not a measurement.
{"formula": "NdGaO3", "space_group": "Pnma", "property": "relaxed structure and ground state", "method": {"name": "revPBE+D3", "program": "our DFT code", "in_general": "The crystal is relaxed with density functional theory in our DFT code, a plane-wave PAW code, using revPBE+D3, with spin. That is revPBE, a GGA functional, with the D3(BJ) correction for dispersion forces. DFT starts from a learned potential's guess (PET-MAD or PET-OMat) where that lies near the starting structure, and from the starting structure too where the guess goes far. A few collinear magnetic orders are tried wherever a moment survives, and the relaxation keeps the starting symmetry unless such an order lowers it. All this is at 0 K, for perfectly ordered crystals, without zero-point energy, spin–orbit coupling or a Hubbard U.", "caveats": ["Holding 4f in the core can leave false steps in formation energy against La and Lu, which keep it in the valence. We haven't measured them in revPBE+D3. A frozen 4f shell overstates the lanthanides' contraction. In our r²SCAN tests against measured cells, insulators' volumes were typically 2% too large with Pr or Nd and 1 to 2% too small with Dy to Tm, against 0.5% too large with Y, La or Lu.", "Our PAW files hold the 4f electrons of Nd in the core, as those of a trivalent ion, so its 4f moments and levels are left out unless a method treats that shell by name."]}, "notes": ["Nd is calculated as trivalent, with its 4f electrons held in the core, so their moment and levels are left out. Its PAW file is pslibrary's, regenerated by Quantum ESPRESSO 7.5's atomic code with an added f projector that was set by agreement with VASP.", "Holding 4f in the core can leave false steps in formation energy against La and Lu, which keep it in the valence. We haven't measured them in revPBE+D3. A frozen 4f shell overstates the lanthanides' contraction. In our r²SCAN tests against measured cells, insulators' volumes were typically 2% too large with Pr or Nd and 1 to 2% too small with Dy to Tm, against 0.5% too large with Y, La or Lu."], "values": {"volume_Å3_per_atom": 11.76, "density_g_per_cm3": 7.4, "formation_energy_eV_per_atom": -2.642, "band_gap_eV": 3.7, "least_direct_gap_eV": 3.81, "magnetic_order_without_4f_moments": "none"}, "structure": {"cell": {"a": 5.57, "b": 7.758, "c": 5.444}, "sites": [["Nd", "4c", 0.0502, 0.25, 0.4875], ["Ga", "4a", 0, 0, 0], ["O", "4c", 0.4797, 0.25, 0.5857], ["O", "8d", 0.2077, 0.5457, 0.7084]], "relaxed_in": "revPBE+D3", "starting_structure": "a measured one from the Crystallography Open Database", "before_relaxation": {"space_group": "Pnma", "cell": {"a": 5.495, "b": 7.687, "c": 5.418}, "sites": [["Nd", "4c", 0.0427, 0.25, 0.4909], ["Ga", "4a", 0, 0, 0], ["O", "4c", 0.4819, 0.25, 0.5803], ["O", "8d", 0.2092, 0.5426, 0.7098]]}}, "measured": ["Measured at an unlisted temperature: a = 5.495 Å, b = 7.687 Å and c = 5.418 Å (Vasylechko et al., Journal of Alloys and Compounds 297, 46, 2000; COD 1522094). The relaxed volume is 2.8% larger. In the measured cell, the relaxed fractional coordinates put every atom within 0.05 Å of its measured place."], "notes_on_the_results": {"notes": ["Relaxed NdGaO₃: space group Pnma, 20 atoms in the primitive cell, 11.76 Å³ per atom, 7.40 g/cm³", "Neighbours: Nd has 8 O at 2.36 to 2.73 Å [2 more O at 3.15 to 3.22 Å]. Ga has 6 O (4 at 2.00 and 2 at 2.02 Å) [GaO₆ octahedron]. O1 has 2 Ga at 2.00 Å (152° apart) and 2 Nd at 2.36 and 2.45 Å. O2 has 2 Ga at 2.00 and 2.02 Å (152° apart) and 3 Nd (1 at 2.39, 1 at 2.58 and 1 at 2.73 Å). The shortest Nd–Ga distance is 3.17 Å, Nd–Nd 3.80 Å and Ga–Ga 3.88 Å.", "Formation energy: −2.642 eV per atom, from double hcp Nd (space group P6_3/mmc), α-Ga (space group Cmce) and O₂ molecules.", "Magnetism: no moments survive from a start with parallel spins. Nd's 4f moment is left out, since its 4f electrons are held in the core.", "Band gap (revPBE+D3): 3.70 eV, indirect, from the zone-boundary point k = (0.5, 0, 0.5) to Γ. The least direct gap is 3.81 eV, at Γ. Here k is in the reciprocal axes of the conventional cell."]}, "run_times": {"this_calculation": ["The learned potential PET-OMat, first guess at the structure, which DFT may not use (20 atoms): 8 s on 4 vCPUs (AMD EPYC).", "Our DFT code, revPBE+D3 single point, 2 runs (20 atoms): 10 s (180 k-points) and 22 s (36 k-points, spin-polarised) on 4 vCPUs.", "Our DFT code, revPBE+D3 relaxation (20 atoms, 36 k-points, 6 steps): 24 s on 4 vCPUs (AMD EPYC).", "Our DFT code, revPBE+D3 single point with band energies, 2 runs (20 atoms, 36 k-points): 5 s (bands at 8 k-points) and 27 s (bands at 71 k-points) on 4 vCPUs.", "s-dftd3, D3 dispersion energies at several volumes (20 atoms): 1 s on 4 vCPUs (Intel Xeon).", "Together these used 6.5 vCPU-minutes."]}}